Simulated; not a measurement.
{"film": "amorphous In–Ga–Zn oxide (In:Ga:Zn = 1:1:2)", "defect": "an oxygen vacancy", "method": "Plane-wave PAW DFT in VASP 6.6.1, with the potentials In_d, Ga_d_GW, Zn, O and H, at 450 eV, in a periodic amorphous cell of about 72 metal atoms, made self-consistent at the one k-point (¼, ¼, ¼). Each run begins with a rough one in PBEsol, which in a charged cell gives a BRMIX warning, as it starts from neutral atoms. Every run is a single point at a structure that r²SCAN relaxed in our DFT code, in a cell that a learned potential had quenched. A defect's structure is a minimum from a search about one site. It needn't be the lowest there, nor its charge the stable one. The cell has one defect for about 100 O, and a uniform background cancels any charge. Its O are matched to the perfect film's by the least movement, which also names any vacant site, and a distance from the defect is from the nearest of that site and its H. r²SCAN and LAK are meta-GGAs, and HSE06 is a screened hybrid. A hyperfine coupling, as ESR or ENDOR sees it, is between the cell's one unpaired electron and a nucleus, with the atoms at rest, scalar relativity and no spin–orbit coupling. It has an isotropic (Fermi contact) part and a dipolar one, and its principal values include both. The core's polarisation is included for O, and left out for the metals. The nuclear g-factors are 5.586 for ¹H, −0.758 for ¹⁷O, 1.231 for ¹¹⁵In, 1.344 for ⁶⁹Ga and 0.350 for ⁶⁷Zn, from PySCF's table. An atom's spin is that within its own sphere, so the atoms' spins add up to less than one, and H's small sphere holds only about 37% of a neutral H atom's. The spread is the share of the atoms over which the spin lies, by the participation ratio of their spins' sizes. The pattern's standard deviation is that in field of all the ESR lines together, resolved splittings included, from the couplings of all the cell's In, Ga and H, taken as those isotopes, over all directions, at a g of 2 and in a much greater field. It isn't one line's width, and where one nucleus gives most of it, ESR may see separate lines. In, Ga and Zn count as bonded to O within 2.65, 2.35 and 2.5 Å, and to H within 2.45, 2.2 and 2.25, and H to O within 1.3.", "film's_making": "The film is modelled by 8 cubic, periodic and stoichiometric cells of 162 atoms, with no surface and no hydrogen of their own. A learned potential cooled each from a melt, at 30 K/ps from 1,900 to 700 K, at no pressure. Most compositions were cooled more slowly, but those like this one then tend to crystallise. r²SCAN relaxed the cells to zero pressure, though a cube keeps a shear stress of about 1 GPa, and aged them: it put a vacancy (neutral, and +2) or a proton at each O, or a hydride beside each metal atom, relaxed, undid that and relaxed again, and kept any form that was over 0.04 eV lower with no O–O or metal–metal bond. A wider search can still find lower ones. A sputtered or ALD film isn't made so, and its structure may differ.", "known_errors": "Such a form is almost never the stable one, and many sites have none. Of about 2,100, 99% lay over the mean of the two neighbouring charges in HSE06, and a neutral H atom by 1.7 to 3.2 eV. In eight small radicals in r²SCAN, each element's largest principal values were on average within 3% of those of PySCF with all electrons. In another, whose spin lies in a p orbital of O, r²SCAN's isotropic part there was 50% too large, and HSE06's 4%. At a Zn with spin in its d shell, the core's term that is left out can exceed the isotropic coupling. In six defects' cells in r²SCAN, four k-points moved the largest isotropic coupling by at most 3%, though in three the gap closed, so a larger cell, which wasn't tried, might not hold the electron so. LAK's and HSE06's values are at r²SCAN's structure, and would differ at their own. No second code has repeated a film.", "lab_check": "Against the largest principal values at ten nuclei, of interstitial Zn in ZnSe, H in CaF₂, muonium in MgO and the radicals ZnH, GaO and InO, HSE06's median miss was 5%, with eight within 30%, which passes our bars of 15% and three quarters. r²SCAN's was 5%, and LAK's 6%. But the only Ga and In among them, in GaO and InO, were 46 and 68% too small in HSE06, 30 and 44% in r²SCAN, and 10 and 12% in LAK. We found no measured coupling of a vacancy, or in a film.", "series": "Hyperfine couplings: oxygen vacancies in amorphous In–Ga–Zn oxide (In:Ga:Zn = 1:1:2)", "cell": {"name": "cell 4, site 136", "atoms_with_no_defect": "In18 Ga18 Zn36 O90", "side_Å": 12.73, "film's_density_g/cm³": 5.67}, "charge": "+1", "metals_about_the_vacant_site_in_the_perfect_film": "InGaZn2", "about_this_form": ["A wider search in r²SCAN has since found a lower form at this site and charge."], "electrons": "one more than O²⁻, OH⁻, H⁻ and H₂ need", "spin's_spread": {"r²SCAN": 0.035, "LAK": 0.034, "HSE06": 0.027}, "atom_with_the_most_spin_in_its_sphere": {"r²SCAN": "In 9", "LAK": "In 9", "HSE06": "In 9"}, "nuclei,_which_are_any_H_and_the_atoms_with_the_most_spin_or_contact_density": [{"nucleus": "¹¹⁵In of atom 9", "neighbours": "O at 2.07, 2.11 and 2.17 Å; nearest metal Zn at 2.95 Å", "from_the_defect_Å": 1.64, "in_the_perfect_film": "O at 2.03, 2.03, 2.04 and 2.09 Å; nearest metal Zn at 3.16 Å", "moved_from_there_Å": 0.5, "spin_in_s,_p_and_d": {"r²SCAN": "0.162 0.114 -0.007", "LAK": "0.172 0.119 -0.012", "HSE06": "0.192 0.114 -0.003"}, "isotropic_coupling_MHz": {"r²SCAN": 5084, "LAK": 5407, "HSE06": 5428}, "principal_values_MHz": {"r²SCAN": [4973, 4975, 5303], "LAK": [5290, 5293, 5638], "HSE06": [5307, 5312, 5665]}}, {"nucleus": "¹⁷O of atom 113", "neighbours_(and_how_many_O_each_metal_has)": "Zn at 1.85 Å (3 O), Ga at 1.88 Å (4 O), In at 2.27 Å (6 O)", "from_the_defect_Å": 3.18, "in_the_perfect_film": "Ga at 1.84 Å (4 O), Zn at 1.91 Å (4 O), In at 2.25 Å (6 O)", "moved_from_there_Å": 0.09, "spin_in_s,_p_and_d": {"r²SCAN": "0.002 0.073 0.000", "LAK": "0.002 0.072 0.000", "HSE06": "0.002 0.069 0.000"}, "isotropic_coupling_MHz": {"r²SCAN": -16.5, "HSE06": -14.4}, "principal_values_MHz": {"r²SCAN": [-2.2, -2.5, -44.8], "LAK": [-6.7, -7.1, -46.0], "HSE06": [-0.7, -0.8, -41.6]}}, {"nucleus": "¹⁷O of atom 105", "neighbours_(and_how_many_O_each_metal_has)": "Ga at 1.87 Å (4 O), Zn at 1.94 Å (4 O), In at 2.07 Å (3 O)", "from_the_defect_Å": 3.43, "in_the_perfect_film": "Ga at 1.89 Å (4 O), Zn at 1.98 Å (4 O), In at 2.03 Å (4 O)", "moved_from_there_Å": 0.05, "spin_in_s,_p_and_d": {"r²SCAN": "0.003 0.061 0.000", "LAK": "0.003 0.061 0.000", "HSE06": "0.004 0.062 0.000"}, "isotropic_coupling_MHz": {"r²SCAN": -25.7, "LAK": -28.8, "HSE06": -27.9}, "principal_values_MHz": {"r²SCAN": [-13.3, -13.5, -50.2], "LAK": [-17.3, -17.5, -51.6], "HSE06": [-15.1, -15.4, -53.2]}}, {"nucleus": "⁶⁷Zn of atom 46", "neighbours": "O at 1.84, 1.85 and 2.01 Å; nearest metal In at 2.95 Å", "from_the_defect_Å": 2.48, "in_the_perfect_film": "O at 1.87, 1.91, 2.03 and 2.08 Å; nearest metal In at 3.05 Å", "moved_from_there_Å": 0.4, "spin_in_s,_p_and_d": {"r²SCAN": "-0.005 0.010 0.027", "LAK": "-0.007 0.010 0.027", "HSE06": "-0.004 0.012 0.021"}, "isotropic_coupling_MHz": {"r²SCAN": -22.7, "LAK": -29.9, "HSE06": -18.6}, "principal_values_MHz": {"r²SCAN": [-15.3, -22.2, -30.6], "LAK": [-22.0, -29.7, -38.0], "HSE06": [-11.1, -19.0, -25.8]}}, {"nucleus": "⁶⁷Zn of atom 59", "neighbours": "O at 1.87, 1.96, 1.99 and 2.01 Å; nearest metal Zn at 2.90 Å", "from_the_defect_Å": 2.32, "in_the_perfect_film": "O at 2.00, 2.01, 2.05, 2.05 and 2.25 Å; nearest metal Ga at 2.87 Å", "moved_from_there_Å": 0.08, "spin_in_s,_p_and_d": {"r²SCAN": "-0.002 -0.002 0.007", "LAK": "-0.002 -0.002 0.007", "HSE06": "-0.002 -0.001 0.005"}, "isotropic_coupling_MHz": {"r²SCAN": -8.7, "LAK": -9.4, "HSE06": -7.4}, "principal_values_MHz": {"r²SCAN": [-7.6, -8.4, -10.2], "LAK": [-8.3, -9.0, -11.0], "HSE06": [-6.5, -7.2, -8.4]}}, {"nucleus": "⁶⁹Ga of atom 24", "neighbours": "O at 1.82, 1.82, 1.87 and 1.88 Å; nearest metal Zn at 3.04 Å", "from_the_defect_Å": 3.81, "in_the_perfect_film": "O at 1.83, 1.83, 1.84 and 1.89 Å; nearest metal Zn at 3.08 Å", "moved_from_there_Å": 0.12, "spin_in_s,_p_and_d": {"r²SCAN": "-0.001 -0.002 0.001", "LAK": "-0.002 -0.003 0.001", "HSE06": "-0.001 -0.002 0.001"}, "isotropic_coupling_MHz": {"r²SCAN": -26.3, "LAK": -29.0, "HSE06": -23.4}, "principal_values_MHz": {"r²SCAN": [-25.7, -26.0, -27.1], "LAK": [-28.4, -28.9, -29.7], "HSE06": [-23.0, -23.2, -23.9]}}], "ESR_pattern's_standard_deviation_mT": {"whole": {"r²SCAN": 521.9, "LAK": 555.1, "HSE06": 557.2}, "without_the_nucleus_that_adds_most": {"r²SCAN": 2.5, "LAK": 2.6, "HSE06": 2.3}}, "run_times": ["r²SCAN single point with spin, and hyperfine couplings, in VASP (161 atoms): 1,596 s on 16 vCPUs (Intel Xeon).", "LAK single point with spin, and hyperfine couplings, in VASP (161 atoms): 1,592 s on 16 vCPUs (AMD EPYC).", "HSE06 single point with spin, and hyperfine couplings, in VASP (161 atoms): 4,305 s on 32 vCPUs (Intel Xeon)."]}